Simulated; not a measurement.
{"formula": "La2TiPdAs2O2", "space_group": "P-4m2", "property": "orbital make-up of the electronic states", "method": {"name": "r²SCAN, with Löwdin's projections of the states", "program": "our DFT code", "known_error": "In our tests on 61 crystals, our DFT code and VASP agreed within 0.05 eV on a centre and 1 point on a share nine times in ten, but another choice of orbitals often changes a share by 10 to 60% of itself, and typically moves a centre by 0.1 eV, or by 0.3 for an early metal's d and 0.7 for a metal's p."}, "notes": ["Our DFT code projects the states on free atoms' orbitals, made orthogonal by Löwdin's method, and our own script averages over energy, so counts and shares are approximate.", "A shell's centre is the mean energy of the middle 80% of its filled states, over all its element's atoms, and its marks are the means around their 10% and 90% points. Its count includes its share of the bonds, so a formally empty shell has one too.", "What a shell has below the lowest energy that is counted, as in the 2s bands of N, O and F, is left out, so its count can be short.", "Energies are from the valence-band top, and states are counted down to −12 eV, or −17 for As 4s. A shell may have gaps between its marks, so its centre is a mean and needn't be a level. Weight in a distant band can pull a mark far out, and the centre too.", "The shares of the highest filled and the lowest empty state are means over any states that are degenerate with them. Those within 0.3 eV can differ, since a flatter band nearby can outweigh that state.", "The rest of the states lies in shells that aren't named, such as most elements' outer s, or in no orbital, as between the atoms. Most metals' empty p shells aren't projected on, so their neighbours' counts and shares take in part of that weight.", "The d shell of La is wide enough to take in part of the neighbours' states, so its weight in the filled states can be too high.", "The f shell of La is empty in the free atom, so its count is mixed in from other states, and its weight in the filled states depends much on the projection."], "caution": "The crystal's structure or ground state is in some doubt; see the notes after the results.", "structure": {"cell": {"a": 4.114, "c": 9.058}, "sites": [["La", "2g", 0, 0.5, 0.3671], ["Ti", "1a", 0, 0, 0], ["Pd", "1b", 0.5, 0.5, 0], ["As", "2g", 0, 0.5, 0.8351], ["O", "1c", 0.5, 0.5, 0.5], ["O", "1d", 0, 0, 0.5]], "relaxed_in": "r²SCAN", "starting_structure": "a calculated one from the Open Quantum Materials Database"}, "values": {"filled_shells": {"La 5d": {"electrons_per_atom": 1.4, "centre_eV": -4.3, "lower_mark_eV": -6.4, "upper_mark_eV": -2.2}, "La 4f": {"electrons_per_atom": 0.2, "centre_eV": -3.45, "lower_mark_eV": -4.7, "upper_mark_eV": -1.3}, "Ti 3d": {"electrons_per_atom": 2.8, "centre_eV": -2.15, "lower_mark_eV": -5.6, "upper_mark_eV": -0.6}, "Pd 4d": {"electrons_per_atom": 9.3, "centre_eV": -3.35, "lower_mark_eV": -4.8, "upper_mark_eV": -1.2}, "As 4s": {"electrons_per_atom": 1.6, "centre_eV": -11.24, "lower_mark_eV": -11.7, "upper_mark_eV": -8.1}, "As 4p": {"electrons_per_atom": 3.9, "centre_eV": -3.13, "lower_mark_eV": -4.9, "upper_mark_eV": -1.0}, "O 2p": {"electrons_per_atom": 4.7, "centre_eV": -4.13, "lower_mark_eV": -4.9, "upper_mark_eV": -3.2}}, "shares_within_0.3_eV_of_the_valence_band_top_percent": {"As 4p": 32, "Pd 4d": 31, "Ti 3d": 26, "La 5d": 3, "O 2p": 2, "La 4f": 2, "the rest": 3}, "shares_within_0.3_eV_of_the_conduction_band_bottom_percent": {"Ti 3d": 74, "La 5d": 7, "Pd 4d": 5, "As 4p": 5, "La 4f": 2, "O 2p": 1, "the rest": 6}, "shares_of_the_highest_filled_state_percent": {"As 4p": 37, "Pd 4d": 29, "Ti 3d": 25, "La 5d": 3, "O 2p": 2, "La 4f": 2, "the rest": 3}, "shares_of_the_lowest_empty_state_percent": {"Ti 3d": 75, "Pd 4d": 9, "La 5d": 7, "O 2p": 2, "As 4p": 1, "La 4f": 1, "the rest": 5}}, "ground_state": {"method": "r²SCAN", "program": "our DFT code", "energy_above_hull_meV_per_atom": 0, "magnetic_order": "none"}, "notes_on_the_results": {"notes": ["The remaining notes are on the crystal's structure and ground state.", "In r²SCAN, a gap as narrow as this crystal's is often half the real one, or less."]}, "run_times": {"this_property": ["Our DFT code, r²SCAN single point with density of states (8 atoms, 196 k-points, 1,176-point k-mesh for the density of states): 17 s on 16 vCPUs (AMD EPYC)."]}}